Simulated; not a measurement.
{"material": "amorphous Ge₁₂Te₈₈", "family": "infrared chalcogenide glasses", "design": {"base": "Te", "second": "Ge", "second_percent": 12, "third": null, "third_percent": 0, "fourth": null, "fourth_percent": 0}, "nominal_atomic_percent": {"Ge": 12.0, "Te": 88.0}, "method": "A learned potential (a NEP) cooled 6 melts of about 100 atoms (starting temperature 1200 K) at 0.7 K/ps, under 0.3 GPa, and another, PET-MAD, annealed them. r²SCAN+rVV10 then relaxed each glass's atoms and volume at 0 K. The melts were cooled under a load, which was chosen to bring six trial glasses near their measured densities. So fast a quench leaves more disorder than a real glass has, and the composition may really crystallise or unmix. The cells were relaxed in r²SCAN+rVV10 at one k-point, without spin, first by VASP and then more tightly by our DFT code, which moved a cell's atoms by up to 1.04 Å. The density, the neighbours, the spectrum and HSE06's levels are our DFT code's, of the cells as it left them. The moduli, the formation energy and any dielectric constant are VASP's, of the cells as VASP had left them. A cell counts as relaxed if no force is over 0.15 eV/Å. A learned potential proposes how the ions follow a strain or a field, and directions in which it slides are pinned. That can leave one cell's modulus a fifth too high. The moduli are Voigt's averages, an upper bound. Neighbours are counted within 0.4 Å of the sum of their covalent radii but not across four-membered rings, and their means are over the atoms. The mean bond length averages each kind of bond's median. The formation energy is from the elements' crystals and molecules, whose runs had their own cutoff and k-meshes, with no correction. The electrons' responses are plain r²SCAN's. The spectrum is our DFT code's, of independent electrons on a 2×2×2 mesh, with the empty bands raised by HSE06's shift. Tauc's line is fitted where α is 100,000 to 400,000 per cm. The index is at 1550 nm, from that spectrum alone. The index leaves out the defects' absorption, below the Tauc gap or under 0.25 eV in r²SCAN. A nearly gapless cell's index can be a fifth from the others'. The gap between a cell's HSE06 levels is left out where its gap at Γ in r²SCAN+rVV10 is under 0.25 eV, as such a cell may have a lower state with spin.", "check_against_measurements": {"summary": "Against measurements on chalcogenide films and glasses, this method's mean error, and its root-mean-square error in a change, were: density 3% low and 4% (32 cases, and 1 with no value); Young's modulus 14% low and 20% (32 cases); index 7% high and 11% (18 cases); dielectric constant κ 4% high and 24% (8 cases, and 2 with no value); Tauc gap 22% low and 29% (27 cases). Over amorphous materials of all sorts, they were 1% high and 2% for 50 bond lengths, and 1% high and 13% for 53 coordination numbers. Between like materials the Tauc gap did no better than predicting no change. There were too few cases to judge dielectric constant κ. No formation energy or thermal conductivity was compared. The check didn't have our DFT code's relaxation, spectra and levels, so the errors with those are untested.", "properties": {"density": {"bar": "met", "least_change_taken_as_resolved": "10%"}, "Young's modulus": {"bar": "missed, with an error in a change of 20%, against a bar of 13% and 44% for predicting no change", "least_change_taken_as_resolved": "22%"}, "refractive index": {"bar": "missed, with an error in a change of 11%, against a bar of 3.5% and 22% for predicting no change", "least_change_taken_as_resolved": "13%"}, "mean bond length": {"bar": "missed, with an error in a change of 2.7% among films, against a bar of 2% and 22% for predicting no change", "least_change_taken_as_resolved": "4%"}, "mean coordination number": {"bar": "missed, with an error in a change of 13% (15% among films), against a bar of 10% and 69% for predicting no change", "least_change_taken_as_resolved": "17%"}}, "failed": {"Tauc gap, between like materials": "an error in a change of 29%, against a bar of 9% and 24% for predicting no change"}}, "density_g_per_cm3": {"mean": 5.613, "standard_error": 0.026, "cells": 6}, "youngs_modulus_gpa": null, "refractive_index": null, "tauc_gap_ev": {"mean": 0.583, "standard_error": 0.039, "cells": 6}, "mean_coordination": {"mean": 2.407, "standard_error": 0.018, "cells": 6}, "mean_bond_length_angstrom": {"mean": 2.761, "standard_error": 0.004, "cells": 6}, "formation_energy_ev_per_atom": {"mean": 0.101, "standard_error": 0.003, "cells": 6}, "reuss_lower_bound_on_youngs_modulus_gpa": null, "neighbours": {"Ge": {"Ge": {"number": 0.056, "median_distance_angstrom": 2.59}, "Te": {"number": 3.708, "median_distance_angstrom": 2.639}}, "Te": {"Ge": {"number": 0.506, "median_distance_angstrom": 2.639}, "Te": {"number": 1.716, "median_distance_angstrom": 2.834}}}, "spectrum": {"note": "Near and below the gap it includes the defect states that so fast a quench leaves. There one cell's transition can dominate, and so coarse a mesh can exaggerate it. Points that those lowest transitions dominate are left out.", "photon_energy_ev": [0.1, 1.1, 1.6, 2.1, 2.6, 3.1, 3.6], "epsilon_2": [0.0, 10.039, 17.433, 20.087, 19.0, 15.102, 11.297]}, "each_cells_hse06_gap_between_levels_at_gamma_ev": null, "hse06_shift_of_the_spectrum_ev": 0.274, "each_cells_refractive_index": null, "notes_on_the_results": {"why_null": "Values of youngs_modulus_gpa, reuss_lower_bound_on_youngs_modulus_gpa, refractive_index, each_cells_hse06_gap_between_levels_at_gamma_ev and each_cells_refractive_index that aren't known to be sound are left out.", "remarks": ["Cell 1 gave no response to a field. As VASP had left it, its gap in r²SCAN is under 0.25 eV, which is too narrow for a finite field.", "Cell 2 gave no response to a field. As VASP had left it, its gap in r²SCAN is under 0.25 eV, which is too narrow for a finite field.", "Cell 3 gave no response to a field. As VASP had left it, its gap in r²SCAN is under 0.25 eV, which is too narrow for a finite field.", "Cell 4 gave no response to a field. As VASP had left it, its gap in r²SCAN is under 0.25 eV, which is too narrow for a finite field.", "HSE06's highest filled and lowest empty levels at Γ may be a defect's.", "HSE06's shift is how much further apart it puts the six levels on each side of the gap, on average, than r²SCAN does.", "Tauc's line is fitted to the cells' mean r²SCAN spectrum of independent electrons, raised by HSE06's shift, where α is 100,000 to 400,000 cm⁻¹.", "The cells that have a spectrum have a mean density of 5.613 g/cm³."]}, "run_times": ["melt and quench on a learned NEP in LAMMPS, and an anneal on PET-MAD-S 1.6, 6 runs (100 atoms): 767 to 1,042 s each on 4 vCPUs (AMD EPYC, Intel Xeon).", "r²SCAN+rVV10 relaxation in our DFT code, 6 runs (100 atoms): 107 to 411 s each on 8 vCPUs (AMD EPYC, Intel Xeon).", "r²SCAN optical spectrum and HSE06 levels in our DFT code, 6 runs (100 atoms): 332 to 898 s each on 16 vCPUs (Intel Xeon)."]}